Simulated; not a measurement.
{"formula": "CsBeCrSe3", "space_group": "Cmcm", "property": "effective masses", "method": {"name": "r²SCAN+rVV10 without spin–orbit coupling or phonons, as the bare bands' conductivity masses, averaged over each edge's carriers at 300 K", "program": "The DFT code and BoltzTraP2 26.3.1", "known_error": "We have no test on magnets, whose masses depend strongly on the functional."}, "notes": ["A carrier's mass is the harmonic mean over directions.", "The distance to the next band is the least at one k-point, among the states within 0.1 eV of the edge.", "The moments are held in their order, which a real crystal may have lost at 300 K. Another order, even of nearly the same energy, can halve or double a heavy mass.", "Values are capped at 50 mₑ. A heavier mass is only rough, and the interpolation's noise can make it far too light.", "Coordinates of k are in the reciprocal axes of the conventional cell.", "The remaining notes are on the crystal's structure and ground state.", "Without a U, the gap in r²SCAN+rVV10 of a compound with moments on an open d shell can be several times too narrow.", "r²SCAN+rVV10 can choose the wrong magnetic order, or give one to a crystal that really has none."], "values": {"electron_mass_mₑ": 0.97, "electron_masses_by_direction_mₑ": {"along c": 0.35, "along a": 4.5, "along b": "over 50"}, "electron_density_of_states_mass_mₑ": 3.5, "effective_density_of_conduction_states_at_300_K_per_cm3": 1.6e+20, "conduction_bottom_at": "zone-boundary point k = (0.5, 0.5, 0)", "distance_to_the_next_conduction_band_of_its_spin_eV": 0.4, "hole_mass_mₑ": 0.77, "hole_masses_by_direction_mₑ": {"along a": 0.31, "along c": 1.7, "along b": 11}, "hole_density_of_states_mass_mₑ": 1.6, "effective_density_of_valence_states_at_300_K_per_cm3": 5.3e+19, "valence_top_at": "Γ", "distance_to_the_next_valence_band_of_its_spin_eV": 0.01}, "structure": {"cell": {"a": 3.757, "b": 15.751, "c": 9.883}, "sites": [["Cs", "4c", 0, 0.2575, 0.25], ["Be", "4c", 0, 0.5347, 0.25], ["Cr", "4a", 0, 0, 0], ["Se", "4c", 0, 0.9501, 0.25], ["Se", "8f", 0, 0.3952, 0.5561]], "relaxed_in": "r²SCAN+rVV10", "starting_structure": "a calculated one from the Open Quantum Materials Database"}, "ground_state": {"method": "r²SCAN+rVV10", "program": "dft", "energy_above_hull_meV_per_atom": 0, "magnetic_order": "antiferromagnetic"}, "notes_on_the_results": {"notes": ["Electrons, whose edge lies at the zone-boundary point k = (0.5, 0.5, 0): 0.35 mₑ along c, 4.53 along a and over 700 along b, with a harmonic mean of 0.97. Their density-of-states mass, with all bands and valleys, is 3.48 mₑ. At the edge's own wavevector, the next band of its spin lies 0.82 eV higher. Among the states within 0.1 eV of the edge, that vertical distance falls to about 0.40 eV."]}, "run_times": {"this_property": ["r²SCAN+rVV10 single point with band energies, 6 runs (12 atoms, 144 k-points, spin-polarised): from 22 s (bands at 69 k-points) to 86 s (bands at 256 k-points) on 16 vCPUs (Intel Xeon), summing to 4.2 min.", "BoltzTraP2, band interpolation and Boltzmann transport (12 atoms, 10 bands, 638 irreducible k-points): 30 s on 4 vCPUs (AMD EPYC).", "Together these used 69 vCPU-minutes."]}}